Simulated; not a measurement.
{"formula": "Li2Tl2ThS4", "space_group": "C2/m", "property": "effective masses", "method": {"name": "r²SCAN without spin–orbit coupling or phonons, as the bare bands' conductivity masses, averaged over each edge's carriers at 300 K", "program": "The DFT code and BoltzTraP2 26.3.1", "known_error": "We have no test on the bands of thorium, whose masses depend strongly on the functional."}, "notes": ["A carrier's mass is the harmonic mean over directions.", "The distance to the next band is the least at one k-point, among the states within 0.1 eV of the edge.", "In reality an actinide's 5f bands are much changed by spin–orbit coupling and by correlation, which are left out, so the figures for any edge that is made of them are only a rough guide.", "Coordinates of k are in the reciprocal axes of the conventional cell.", "The remaining notes are on the crystal's structure and ground state.", "The gap in r²SCAN is typically 20 to 30% too narrow, by our tests.", "With spin–orbit coupling a gap in r²SCAN is usually too narrow, so it needn't be nearer the real one than the gap without."], "values": {"electron_mass_mₑ": 0.58, "electron_masses_by_direction_mₑ": {"at 21° from [101]": 0.35, "along b": 0.55, "at 18° from [10−1]": 2.1}, "electron_density_of_states_mass_mₑ": 1.4, "effective_density_of_conduction_states_at_300_K_per_cm3": 4.3e+19, "conduction_bottom_at": "zone-boundary point k = (0.5, 0.5, 0)", "distance_to_the_next_conduction_band_eV": 0.45, "hole_mass_mₑ": 0.57, "hole_masses_by_direction_mₑ": {"at 17° from the normal to the ab plane": 0.35, "along b": 0.71, "at 17° from a": 0.97}, "hole_density_of_states_mass_mₑ": 0.58, "effective_density_of_valence_states_at_300_K_per_cm3": 1.1e+19, "valence_top_at": "zone-boundary point k = (0, 0, 0.5)", "distance_to_the_next_valence_band_eV": 0.4}, "structure": {"cell": {"a": 15.019, "b": 4.171, "c": 7.51, "beta": 110.91}, "sites": [["Li", "4i", 0.3155, 0, 0.0102], ["Tl", "4i", 0.142, 0, 0.5668], ["Th", "2a", 0, 0, 0], ["S", "4i", 0.1989, 0, 0.1699], ["S", "4i", 0.4803, 0, 0.231]], "relaxed_in": "r²SCAN", "starting_structure": "a calculated one from the Alexandria database"}, "ground_state": {"method": "r²SCAN", "program": "dft", "energy_above_hull_meV_per_atom": 34, "magnetic_order": "none"}, "run_times": {"this_property": ["r²SCAN single point with band energies (9 atoms, 48 k-points, bands at 80 k-points): 7 s on 4 vCPUs (AMD EPYC).", "r²SCAN single point with band energies, 4 runs (9 atoms, 48 k-points): from 5 s to 30 s (both of those: bands at 320 k-points) on 16 vCPUs, summing to 53 s.", "BoltzTraP2, band interpolation and Boltzmann transport (9 atoms, 4 bands, 599 irreducible k-points): 6 s on 4 vCPUs (Intel Xeon).", "Together these used 15 vCPU-minutes."]}}